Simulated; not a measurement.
{"formula": "CaPtF6", "space_group": "C2/m", "property": "effective masses", "method": {"name": "r²SCAN without spin–orbit coupling or phonons, as the bare bands' conductivity masses, averaged over each edge's carriers at 300 K", "program": "The DFT code and BoltzTraP2 26.3.1"}, "notes": ["A carrier's mass is the harmonic mean over directions.", "The distance to the next band is the least at one k-point, among the states within 0.1 eV of the edge.", "Spin–orbit coupling on its heavy atoms can change the masses markedly.", "Coordinates of k are in the reciprocal axes of the conventional cell.", "The remaining notes are on the crystal's structure and ground state.", "In our tests on compounds of Rh, Ir, Pd, Pt or Au with oxygen or a halogen, the gap in r²SCAN was typically 30 to 50% narrower than HSE06's, which may itself be too wide.", "With spin–orbit coupling a gap in r²SCAN is usually too narrow, so it needn't be nearer the real one than the gap without."], "caution": "Some of these results are doubtful; see the notes after them.", "values": {"electron_mass_mₑ": 3.5, "electron_masses_by_direction_mₑ": {"along b": 2.6, "at 2° from c": 3.0, "at 2° from the normal to the bc plane": 7.7}, "electron_density_of_states_mass_mₑ": 8.8, "effective_density_of_conduction_states_at_300_K_per_cm3": 6.6e+20, "conduction_bottom_at": "zone-boundary point k = (0.5, 0.5, −0.5)", "distance_to_the_next_conduction_band_eV": 0.0, "hole_mass_mₑ": 8.7, "hole_masses_by_direction_mₑ": {"at 9° from a": 7.4, "along b": 8.0, "at 9° from the normal to the ab plane": 12}, "hole_density_of_states_mass_mₑ": 11, "effective_density_of_valence_states_at_300_K_per_cm3": 9.1e+20, "valence_top_at": "zone-boundary point k = (1, 0, 0)", "distance_to_the_next_valence_band_eV": 0.01}, "structure": {"cell": {"a": 9.619, "b": 5.907, "c": 5.579, "beta": 124.6}, "sites": [["Ca", "2a", 0, 0, 0], ["Pt", "2d", 0, 0.5, 0.5], ["F", "4i", 0.2705, 0, 0.3973], ["F", "8j", 0.0618, 0.2679, 0.7894]], "relaxed_in": "r²SCAN", "starting_structure": "a calculated one from the Alexandria database"}, "ground_state": {"method": "r²SCAN", "program": "dft", "energy_above_hull_meV_per_atom": 10, "magnetic_order": "none"}, "notes_on_the_results": {"notes": ["The remaining notes are on the crystal's structure and ground state.", "The crystal's relaxation moved far from the starting structure.", "The crystal lies 10 meV per atom above another structure of this formula, a measured one (COD 1536602) in space group R-3."], "on_the_method": {"known_error": "We have no test on bands as narrow as its electrons' and holes', whose masses depend strongly on the functional, and whose real carriers often hop as small polarons."}}, "run_times": {"this_property": ["r²SCAN single point with band energies (8 atoms, 4×4×4 k-mesh, bands at 113 k-points): 14 s on 4 vCPUs (AMD EPYC).", "r²SCAN single point with band energies, 4 runs (8 atoms, 4×4×4 k-mesh): from 5 s (bands at 267 k-points) to 8 s (bands at 320 k-points) on 16 vCPUs (AMD EPYC), summing to 28 s.", "BoltzTraP2, band interpolation and Boltzmann transport (8 atoms, 5 bands, 641 irreducible k-points): 10 s on 4 vCPUs (Intel Xeon).", "Together these used 9.1 vCPU-minutes."]}}